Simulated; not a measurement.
{"formula": "SrPdIn2Ge", "space_group": "I4mm", "property": "electric field gradients and quadrupole couplings", "method": {"name": "r²SCAN", "program": "our DFT code", "known_error": "In our tests on 74 crystals, 83 quadrupole couplings of various elements lay typically 10% from the measured ones, and within 25% four times in five, though small ones can be far off."}, "notes": ["The gradients are for atoms at rest. Vzz is the tensor's principal value of largest size. A coupling is the size of eQVzz/h, for the isotope's tabulated quadrupole moment Q (Stone, IAEA, INDC(NDS)-0833, 2021).", "Spin–orbit coupling is left out, which can move the gradients at and beside In. In our tests it moved some heavy elements' by next to nothing, and Bi's in Bi₂Se₃ by over half.", "The gradient at Pd is what is left of large parts that cancel. In our repeats of gradients over 0.3 × 10²¹ V/m² that passed our other checks, our DFT code's and VASP's sizes differed by over a quarter at 3 of 36 sites of Pd and 12 of 55 of Pt."], "caution": "Some of these results are doubtful; see the notes after them.", "structure": {"cell": {"a": 4.473, "c": 11.796}, "sites": [["Sr", "2a", 0, 0, 0], ["Pd", "2a", 0, 0, 0.3805], ["In", "4b", 0, 0.5, 0.2502], ["Ge", "2a", 0, 0, 0.5908]], "relaxed_in": "r²SCAN", "starting_structure": "a guess, made by putting other elements into another crystal's structure, and relaxing or resizing it with learned potentials"}, "values": {"sites": {"Sr": {"Vzz_1e21_V_per_m2": 4.09, "asymmetry": 0.0, "isotope": "87Sr", "quadrupole_coupling_size_MHz": 30.1, "highest_NQR_line_MHz": 5.02}, "Pd": {"Vzz_1e21_V_per_m2": -4.96, "asymmetry": 0.0, "isotope": "105Pd", "quadrupole_coupling_size_MHz": 79.2, "highest_NQR_line_MHz": 23.8}, "In": {"Vzz_1e21_V_per_m2": 9.19, "asymmetry": 0.25, "Vzz_axis": "at right angles to c", "isotope": "115In", "quadrupole_coupling_size_MHz": 172, "highest_NQR_line_MHz": 28.5}, "Ge": {"Vzz_1e21_V_per_m2": -3.29, "asymmetry": 0.0, "isotope": "73Ge", "quadrupole_coupling_size_MHz": 15.6, "highest_NQR_line_MHz": 2.6}}}, "ground_state": {"method": "r²SCAN", "program": "our DFT code", "energy_above_hull_meV_per_atom": 0, "magnetic_order": "none"}, "notes_on_the_results": {"notes": ["By Löwdin's projections, In's p orbital along the axis of Vzz holds 0.57 electrons, and the two across it 0.71 each on average. These counts move charge from anions to cations, so they compare only between sites with like neighbours, and to about 0.03 electron. In our tests an imbalance of under 0.2 electron followed the gradient poorly.", "At Sr, Pd and Ge, a coarser mesh of k-points may change the gradient by up to a quarter, or by 0.04 × 10²¹ V/m² where it is small."]}, "run_times": {"this_property": ["Our DFT code, r²SCAN single point with electric field gradients (5 atoms, 3,888 k-points): 16 s on 16 vCPUs (AMD EPYC).", "Our DFT code, r²SCAN single point with electric field gradients (5 atoms, 1,600 k-points): 29 s on 4 vCPUs (AMD EPYC).", "Our DFT code, r²SCAN single point (5 atoms, 864 k-points): 28 s on 4 vCPUs (AMD EPYC).", "Together these used 8.1 vCPU-minutes."]}}